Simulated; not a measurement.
{"formula": "ZnGa2O4", "space_group": "Imma", "property": "point defect", "of": {"defect": "Ga vacancy", "site": ["Ga", "4e", 0, 0.25, 0.6347]}, "method": {"name": "HSE06 supercell at one k-point, with the atoms held where r²SCAN left them after a search in PBEsol, and corrected for its size", "program": "VASP 6.6.1, with our DFT code for the band gap and the permittivities, and pydefect 0.10.1 for the correction", "known_error": "This sort of defect wasn't checked systematically, but donors' levels deeper than 0.1 eV were 0.3 eV from measured ones on average, and anion vacancies' 0.5 eV; it binds localised holes less deeply than our study in r²SCAN, by up to 2 eV in the widest gaps."}, "notes": ["VASP then ran HSE06 on six of the defect's structures and on the perfect cell, with the atoms held. Those are the states that were stable in r²SCAN or might become so, and the hybrid hasn't tested any other charge. The valence-band top is the perfect cell's highest level, moved by r²SCAN's step from its k-point to the true top, and the gap of 3.4 eV is HSE06's by our DFT code.", "At a charge of −1 or above, the vacancy's holes can bond the anions around it in many ways. So further starting structures brought those anions together, or moved one towards the empty site. The most promising new structures, if any, were also relaxed in r²SCAN, and count where it finds them clearly lower. A still lower one isn't ruled out.", "Each charge's spin was chosen at a k-point that splits degenerate levels, and in PBEsol unless another came close there, so a higher one may be the true one. Only the nearest neighbours are listed, so longer bonds may be left out.", "The remaining notes are on the crystal's structure and ground state.", "The gap of an oxide of Zn, Cd, In or tetravalent Sn in r²SCAN is often half the real one."], "caution": "Some of these results are doubtful; see the notes after them.", "structure": {"cell": {"a": 5.811, "b": 5.934, "c": 8.328}, "sites": [["Zn", "4c", 0.25, 0.25, 0.25], ["Ga", "4a", 0, 0, 0], ["Ga", "4e", 0, 0.25, 0.6347], ["O", "8h", 0, 0.005, 0.2354], ["O", "8i", 0.2352, 0.25, 0.9979]], "relaxed_in": "r²SCAN", "starting_structure": "a guess, made by putting other elements into another crystal's structure, and relaxing or resizing it with learned potentials"}, "values": {"host_band_gap_eV": 3.36, "stable_charges": [3, 1, 0, -2, -3], "further_charges_may_be_stable": true, "transition_levels": [{"charges": "+3/+1", "above_valence_band_eV": 0.8, "below_conduction_band_eV": 2.56}, {"charges": "+1/0", "above_valence_band_eV": 1.23, "below_conduction_band_eV": 2.13}, {"charges": "0/-2", "above_valence_band_eV": 1.45, "below_conduction_band_eV": 1.91}, {"charges": "-2/-3", "above_valence_band_eV": 1.5, "below_conduction_band_eV": 1.87}]}, "ground_state": {"method": "r²SCAN", "program": "our DFT code", "energy_above_hull_meV_per_atom": 57, "magnetic_order": "none"}, "notes_on_the_results": {"notes": ["Charges from +3 to −3 were calculated, in a supercell of 84 atoms whose images lie 10.2 Å apart. There, at one mean-value k-point, away from Γ, VASP relaxed 40 defect structures with PBEsol, and then, with r²SCAN, the best at each charge that the defect held. A relaxation stops, often at its first step in the second functional, once it is predicted to gain under 4 meV more in the first or 8 meV in the second, and that gain is counted. One that runs out of steps may have up to 50 meV left. The size correction (after Kumagai and Oba) uses a static permittivity of 10.8 to 11.9 by axis. Of two sites it is on the one that is lowest at a charge of −3, by 0.13 eV in PBEsol. Its other charges were started only there, and on another site its levels may differ.", "As the Fermi level rises through the gap, the defect's charge goes from +3 to +1, then 0, then −2, then −3. (+3/+1) lies 0.80 eV above the valence-band top and 2.56 eV below the conduction-band bottom. It takes more than one electron at once, and there the charge +2 lies at most 0.80 eV higher (which is what a free hole adds to the charge of +1), so the size of any negative U isn't known. (+1/0) lies 1.23 eV above the valence-band top and 2.13 eV below the conduction-band bottom. (0/−2) lies 1.45 eV above the valence-band top and 1.91 eV below the conduction-band bottom. It takes more than one electron at once (negative U), and there the charge −1 lies 1.13 eV higher. (−2/−3) lies 1.50 eV above the valence-band top and 1.87 eV below the conduction-band bottom.", "Counting from the valence-band top, the study from r²SCAN's energies, in the same gap, has (+3/+1) at 0.59 eV; (+1/−2) unsettled at 1.31 eV; (−2/−3) at 1.95 eV. That study's energy at a charge of −2 isn't plain r²SCAN's, whose self-interaction tends to spread a carrier. The trapped hole's energy is taken from its orbital, as calculated in the same structure without that carrier. Not all of that study's levels are settled.", "At a charge of −3, one Ga atom nearby moves 1.7 Å, to lie between two empty sites, and then has 6 O at 2.04 Å. At a charge of −2, with one unpaired electron and 67% of the atoms' spin on two O and one Zn, one Ga atom nearby moves 1.7 Å, to lie between two empty sites, and then has 6 O at 2.04 Å. At a charge of 0, with one unpaired electron and 72% of the atoms' spin on one O, one O atom nearby moves 2.0 Å, into the empty site, and then has 1 O at 1.38 Å. At a charge of +1, with two unpaired electrons and 73% of the atoms' spin on two O, one O atom nearby moves 1.9 Å, into the empty site, and then has 1 O at 1.31 Å. At a charge of +3, one O atom nearby moves 1.7 Å, into the empty site, and then has 2 O at 1.36 to 1.50 Å, while one other O atom moves 1.7 Å towards the site, and 4 atoms have between them formed 3 O–O bonds of 1.36 to 1.51 Å.", "At a charge of +1, HSE06 leaves a force of 2.6 eV/Å, net of any in the perfect cell, on an atom, so that state might gain up to some tenths of an eV by relaxing. With self-interaction taken out, the study in r²SCAN traps a hole 1.95 eV from the valence-band top, at a charge of −2. Methods can differ by half an eV or more on such a carrier, even on one structure.", "The study in r²SCAN has these doubts, which the hybrid hasn't tested. With the Fermi level at the conduction-band bottom, Zn on Ga's site and a distant vacancy of Zn together cost 1.5 eV less, so there this vacancy may turn into such a pair.", "HSE06 often makes so wide a gap too narrow, by a few tenths of an eV or, in the widest, by over 2 eV, so levels may lie further from one edge or both than is given, and one just inside the true gap may be missed.", "The remaining notes are on the crystal's structure and ground state.", "The crystal lies 57 meV per atom above another structure of this formula, one from the Materials Project in space group Fd-3m."]}, "run_times": {"this_property": ["Our DFT code, r²SCAN single point (14 atoms, 4×4×4 k-mesh): 8 s on 4 vCPUs (AMD EPYC).", "Our DFT code, HSE06 single point (14 atoms, 4×4×4 k-mesh): 16 s on 16 vCPUs (AMD EPYC).", "Our DFT code, r²SCAN single point with band energies (14 atoms, 5×5×5 k-mesh, bands at 4 k-points): 12 s on 4 vCPUs (AMD EPYC).", "Our DFT code, r²SCAN DFPT Γ-point phonons, permittivity and Born charges with their ground state (14 atoms, 5×5×5 k-mesh, further k-points of its own for the field's response): 43 s on 16 vCPUs (AMD EPYC).", "pydefect, finite-size charge corrections, 59 runs: 2 to 4 s each on 4 vCPUs, summing to 2.3 min.", "Its runs, timed or not, include those on the perfect crystal, and the semilocal search for the defect's structures."]}}